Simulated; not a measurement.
{"film": "amorphous In–Ga–Zn oxide (In:Ga:Zn = 1:4:1)", "defect": "one H in an oxygen vacancy", "method": "Plane-wave PAW DFT in VASP 6.6.1, with the potentials In_d, Ga_d_GW, Zn, O and H, at 450 eV, in a periodic amorphous cell of about 72 metal atoms, made self-consistent at the one k-point (¼, ¼, ¼). Each run begins with a rough one in PBEsol, which in a charged cell gives a BRMIX warning, as it starts from neutral atoms. Every run is a single point at a structure that r²SCAN relaxed in our DFT code, in a cell that a learned potential had quenched. A defect's structure is a minimum from a search about one site. It needn't be the lowest there, nor its charge the stable one. The cell has one defect for about 100 O, and a uniform background cancels any charge. Its O are matched to the perfect film's by the least movement, which also names any vacant site, and a distance from the defect is from the nearest of that site and its H. r²SCAN and LAK are meta-GGAs, and HSE06 is a screened hybrid. A shift is a core electron's binding energy, as XPS sees it, less its element's mean in the perfect cell. An initial-state shift has no hole, and is that of the depth of r²SCAN's 1s level, for the metals too. A shift with the hole comes from the cost in total energy of taking an electron from one atom's O 1s, In 3d, Ga 2p or Zn 2p shell and out of the cell, while the valence electrons relax, without spin, and the atoms and the other core electrons are held. That cost less the 1s level's depth is set against its mean over eight O, or two atoms of that metal, drawn at random from the perfect cell, and the difference is added to the initial-state shift. A defect's cell is aligned with the perfect one on the levels of the half of the atoms that lie furthest from the defect. The atoms described are any hydroxyl's O, the nearest metal to any H on metal and, where electrons are trapped, the nearby metal or pair of metals whose spheres gain most s electrons in r²SCAN. Beside an H, those must also match the metals that hold the electrons in our DFT code. If that leaves no O or no metal, the most changed one is added, which is that within 4 Å whose 1s level the defect moves most, up or down. In, Ga and Zn count as bonded to O within 2.65, 2.35 and 2.5 Å, and to H within 2.45, 2.2 and 2.25, and H to O within 1.3.", "film's_making": "The film is modelled by 8 cubic, periodic and stoichiometric cells of 174 atoms, with no surface and no hydrogen of their own. A learned potential cooled each from a melt, at 10 K/ps from 1,900 to 700 K, at no pressure. r²SCAN relaxed the cells to zero pressure, though a cube keeps a shear stress of about 1 GPa, and aged them: it put a vacancy (neutral, and +2) or a proton at each O, or a hydride beside each metal atom, relaxed, undid that and relaxed again, and kept any form that was over 0.04 eV lower with no O–O or metal–metal bond. A wider search can still find lower ones. A sputtered or ALD film isn't made so, and its structure may differ.", "known_errors": "An initial-state shift can have the wrong sign beside a defect: in our first 450 or so defects, r²SCAN's hole added 0.4 to 1.0 eV at a hydroxyl, and took 0.3 to 1.0 eV from a metal with trapped electrons, 0.2 ± 0.1 from a hydride's metal and 0.1 ± 0.2 from an O beside a vacancy. Beside a charged defect that was alone, with no free carriers, the shifts would be roughly 0.2 eV higher for each positive charge and lower for each negative one, which can be 100% of them, and that isn't added. The few drawn atoms leave the zero of the shifts with a hole unsure by about 0.04 eV, or 8% of a shift of 0.5 eV. In five defects' cells, a cutoff of 600 eV or four k-points moved r²SCAN's shifts by at most 0.01 eV, or 2% of their mean size. Between gases, such shifts were within about 5% of those of PySCF with all electrons, though each metal had only two or three gases. No larger cell was tried, and no second code has repeated a film.", "lab_check": "Against hydroxyls' measured O 1s shifts in eight crystalline hydroxides and oxyhydroxides, r²SCAN's were 14% (0.16 eV) off on average, mostly too small, which passes our bar of 25%. LAK's and HSE06's were 12% off. In amorphous InGaZnO₄, ZnGa₂O₄ and ZnAl₂O₄, seven separations of O 1s from a metal's line, less the same in that metal's own oxide, were 92% (0.23 eV) off in r²SCAN, which misses that bar, though the sources themselves scatter by 0.1 to 0.3 eV. The shifts of metal–metal bonds in GaSe and InSe had the right sign and were 33% too small, but are too few for a test. No shift at a vacancy or a hydride was checked.", "series": "XPS shifts: single H atoms in oxygen vacancies in amorphous In–Ga–Zn oxide (In:Ga:Zn = 1:4:1)", "cell": {"name": "cell 2, site 75", "atoms_with_no_defect": "In12 Ga48 Zn12 O102", "side_Å": 12.82, "film's_density_g/cm³": 5.53}, "charge": "−1", "hydrogen_is": "H on metal", "metals_about_the_vacant_site_in_the_perfect_film": "InGa2", "atoms_within_4_Å_of_the_defect_or_described_below,_by_their_numbers_in_this_cell,_xyz_in_Å": "the vacant site: -0.95 0.59 -1.31; H 173: 0.00 0.00 0.00; Ga 27: -2.14 -0.11 -1.06; Ga 46: 0.95 -0.20 -1.22; In 11: -1.00 1.72 -2.79; O 146: 0.98 0.72 -2.88; Zn 65: 0.34 -1.39 2.05; O 143: 0.30 0.53 2.49; O 88: -1.96 -1.70 -0.11; O 112: -3.14 1.02 0.07; O 126: 2.31 1.04 -0.75; O 148: 0.42 -1.94 -1.82; O 119: 1.00 -2.49 0.63; O 114: 0.20 3.10 -1.75; O 101: -3.69 -0.18 -2.27; Ga 37: -0.58 -2.95 -0.38; In 6: -4.07 1.87 -1.62; Ga 55: 1.94 2.43 -2.02; O 83: 3.01 -0.01 1.83; O 124: -2.96 3.05 -2.96; O 121: -1.45 -1.31 3.01; O 98: -2.34 1.12 -4.68; Ga 54: -3.34 -0.33 -4.04; Ga 13: 1.98 0.87 3.08; Ga 56: -1.27 0.48 3.52; Ga 15: 3.78 0.47 0.18; O 73: 3.65 -1.29 -0.55; Ga 29: 2.84 -2.69 0.32; O 96: -2.13 3.83 0.70", "about_this_form": ["Its H is bonded as at charge +1, and metals nearby trap the two further electrons. Except in Ga-rich films with no In, such forms nearly always lie over their site's form at +1 in HSE06, even with the Fermi level at the conduction edge."], "atoms": [{"line": "O 1s of atom 126", "is": "the most changed O within 4 Å", "neighbours_(and_how_many_O_each_metal_has)": "Ga at 1.83 Å (5 O), Ga at 1.90 Å (3 O), Ga at 1.92 Å (5 O)", "from_the_defect_Å": 2.64, "in_the_perfect_film": "Ga at 1.85 Å (4 O), Ga at 1.86 Å (4 O), Ga at 1.97 Å (5 O)", "moved_from_there_Å": 0.34, "initial-state_shift_in_r²SCAN_eV": -0.47, "of_which_the_change_from_the_perfect_film_eV": -0.58, "shift_with_the_hole_eV": {"r²SCAN": -0.44, "LAK": -0.46, "HSE06": -0.46}}, {"line": "Ga 2p of atom 46", "is": "the nearest metal to an H on metal", "neighbours": "O at 1.90, 1.90 and 1.91 Å; H at 1.56 Å; nearest metal Ga at 2.92 Å", "from_the_defect_Å": 1.56, "in_the_perfect_film": "O at 1.84, 1.84, 1.86 and 1.89 Å; nearest metal Ga at 2.92 Å", "moved_from_there_Å": 0.45, "initial-state_shift_in_r²SCAN_eV": 0.06, "of_which_the_change_from_the_perfect_film_eV": -0.12, "shift_with_the_hole_eV": {"r²SCAN": -0.18, "LAK": -0.19, "HSE06": -0.21}}, {"line": "In 3d of atom 11", "is": "a metal with a share of the trapped electrons", "neighbours": "O at 2.11, 2.22, 2.22, 2.37 and 2.39 Å; nearest metal Ga at 2.77 Å", "from_the_defect_Å": 1.86, "in_the_perfect_film": "O at 2.08, 2.13, 2.15, 2.21, 2.21 and 2.25 Å; nearest metal Ga at 2.82 Å", "moved_from_there_Å": 0.31, "s_electrons_gained_in_r²SCAN": 0.12, "initial-state_shift_in_r²SCAN_eV": -0.27, "of_which_the_change_from_the_perfect_film_eV": 0.04, "shift_with_the_hole_eV": {"r²SCAN": -0.81, "LAK": -0.8, "HSE06": -0.86}}, {"line": "Ga 2p of atom 27", "is": "a metal with a share of the trapped electrons", "neighbours": "O at 1.86, 1.89 and 1.97 Å; nearest metal In at 2.77 Å", "from_the_defect_Å": 1.41, "in_the_perfect_film": "O at 1.79, 1.83, 1.83 and 1.87 Å; nearest metal In at 2.89 Å", "moved_from_there_Å": 0.47, "s_electrons_gained_in_r²SCAN": 0.08, "initial-state_shift_in_r²SCAN_eV": -0.23, "of_which_the_change_from_the_perfect_film_eV": 0.07, "shift_with_the_hole_eV": {"r²SCAN": -0.79, "LAK": -0.86, "HSE06": -0.81}}], "other_atoms_within_4_Å": {"columns": "the atom (and its neighbours), its distance from the defect in Å, its initial-state shift in r²SCAN, and the change in that from the perfect film, in eV", "rows": ["O 146 (In2Ga2) 2.49 -0.22 -0.09", "Zn 65 (4 O) 2.50 0.35 -0.04", "O 143 (Ga2Zn) 2.56 0.02 -0.15", "O 88 (InGa2) 2.59 -0.16 -0.39", "O 112 (In2Ga) 2.62 -0.54 -0.21", "O 148 (Ga3) 2.69 0.14 -0.28", "O 119 (Ga2Zn) 2.76 -0.05 -0.25", "O 114 (In2Ga) 2.80 -0.77 -0.11", "O 101 (InGa2) 3.01 -0.34 -0.37", "Ga 37 (5 O) 3.03 -0.04 -0.23", "In 6 (5 O) 3.39 0.11 -0.25", "Ga 55 (5 O) 3.49 -0.74 -0.26", "O 83 (Ga3) 3.53 0.05 -0.10", "O 124 (In2GaZn) 3.58 -0.09 -0.32", "O 121 (InGaZn2) 3.59 -0.01 0.04", "O 98 (In2Ga2) 3.68 0.04 -0.31", "Ga 54 (4 O) 3.74 -0.03 -0.18", "Ga 13 (4 O) 3.77 0.22 -0.02", "Ga 56 (4 O) 3.77 0.25 0.04", "Ga 15 (5 O, was 4 O) 3.82 -0.02 -0.18", "O 73 (Ga2Zn) 3.91 -0.09 -0.14", "Ga 29 (4 O) 3.92 -0.39 -0.12", "O 96 (In2Ga) 3.99 -0.96 -0.02"]}, "initial-state_shifts_in_r²SCAN_of_the_cell's_101_O": {"mean_change_from_the_perfect_film_of_the_15_within_4_Å_eV": -0.22, "greatest_eV": {"here": 1.32, "at_the_same_sites_in_the_perfect_film": 1.29}, "number_over_+0.8_eV": {"here": 1, "at_the_same_sites_in_the_perfect_film": 1}}, "rough_addition_to_the_shifts_beside_the_defect_if_it_were_alone,_with_no_background_or_free_carriers,_as_a_point_charge_in_the_film's_calculated_static_permittivity_eV": -0.22, "mean_seconds_for_one_hole_on_16_vCPUs,_with_the_last_two_starting_from_r²SCAN's_orbitals": {"the start in PBEsol": 266, "r²SCAN": 429, "LAK": 436, "HSE06": 3043}, "run_times": ["r²SCAN ground state, with core levels and field gradients, in VASP, 2 runs (174 atoms): 726 to 1,088 s each on 16 vCPUs (AMD EPYC, Intel Xeon).", "single points with a core hole in r²SCAN, then LAK, then HSE06, in VASP, 4 runs (174 atoms): 3,577 to 4,886 s each on 16 vCPUs (AMD EPYC).", "LAK ground state, with core levels and field gradients, in VASP (174 atoms): 645 s on 16 vCPUs (Intel Xeon).", "HSE06 ground state, with core levels and field gradients, in VASP (174 atoms): 3,174 s on 16 vCPUs (AMD EPYC)."]}